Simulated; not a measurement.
{"title": "PH₃(g) → PH₂* + H*, at the two atoms of one dimer (bare Si and bare Si) on Ge(001)-2×1, with its top layer of Si", "sort": "dissociative adsorption", "process": "epitaxy on Ge from the vapour, or its doping, pretreatment or contamination", "equation": "PH₃(g) → PH₂* + H*", "surface": "Ge(001)-2×1, with its top layer of Si: rows of dimers, eight to a cell. It is clean. The site is the two atoms of one dimer (Si and Si), which are bare. In the equation, * marks a group on the surface.", "molecules": ["phosphine"], "series": [{"series": "dissociative adsorption, as the top layers change (reaction: PH₃(g) → PH₂* + H*; crystal: Ge; face: (001)-2×1; cover of the other sites: none; site: the two atoms of one dimer)", "what_changes": "the top layers", "here": "with its top layer of Si, at the two atoms of one dimer (bare Si and bare Si)"}, {"series": "dissociative adsorption, as the reaction changes (crystal: Ge; face: (001)-2×1; cover of the other sites: none; top layers: with its top layer of Si; at the two atoms of one dimer (bare Si and bare Si))", "what_changes": "the reaction", "here": "PH₃(g) → PH₂* + H*"}], "method": {"slab": "The slab has 7 atomic layers, and was built at the bulk's r²SCAN+rVV10 lattice constants. Its lowest two layers are held, as is the underside's ending of H. The top's reconstruction and cover were chosen, and weren't tested against others. For this record DFT relaxed all but the 64 held atoms of the slab's 144 (Ge₉₆Si₁₆H₃₂), in a periodic cell of 16.00 by 16.00 Å at 90° (2.56 nm²) that is 25 Å high.", "dft": "Plane-wave PAW DFT in our DFT code, with a cutoff of 510 eV (around which the plane waves fade out), the single k-point (0.25, 0.25), Gaussian smearing of 0.02 eV and a dipole correction. Each gas is one molecule in a box, at the same cutoff. Structures were converged on r²SCAN+rVV10's own forces, to 0.03 eV/Å unless a doubt says otherwise, by our optimiser, in which a learned potential only chooses the next point. Each energy is then a single point with a search for lower electronic states, magnetic ones included. The values in HSE06-D3(BJ), rev-vdW-DF2 and RPBE are such single points on r²SCAN+rVV10's structures, and not those methods' own minima or saddles. RPBE has no dispersion term, so can put a state that dispersion binds, as it does a large adsorbed molecule, far too high.", "search": "Paths were searched with the potential PET-MAD (PET-MAD-S 1.6, learned from r²SCAN without spin), with D3(BJ) added. From 2 choices of reacting atoms it relaxed 213 poses with the bonds half made, tried to climb from 23 of them to saddles, and drove the bonds from 20 other starts, and found 33 paths, repeats included. Some of those tries were on this slab with its other bare atoms of group IV capped by H, since the potential can let them catch the fragments. A saddle from there was only a first guess on the bare slab. 6 of the lowest paths were then tried in DFT. The record gives one that runs downhill from the gas if there is one, and otherwise the lowest, preferring those without side reactions. Each saddle has a negative curvature in DFT, and was followed down on both sides. A lower path, or another reaction altogether, may exist. Any barrier between the gas and the path's start wasn't searched for in DFT.", "zero_point_terms": "They are harmonic, from the vibrations of 10 atoms at and around the reacting bonds, with all the others held. Each is for r²SCAN+rVV10's own states, and needn't suit a method whose value is between others.", "warnings": "The optimiser's points go through the program's interface for dynamics, which can warn of a trajectory's energy whenever the search jumps to an unrelated structure. A real change of electronic state at a given structure shows against its single point, and is then listed as a doubt."}, "known_errors": ["This sort of step missed our check against measurements. Against 3 measured activation energies of hydrides' and HCl's sticking on Si(001) and Ge(001), with zero-point terms added and the lowest of our mechanisms for each, r²SCAN+rVV10 was off by 0.33 eV on average (98% of their mean size), and too low in each. On the same structures the error was 0.26 eV (77%) in HSE06-D3(BJ), 0.21 eV (62%) in rev-vdW-DF2, 0.19 eV (57%) in RPBE. An apparent activation energy of sticking is only a rough measure of the saddle's energy from the gas.", "In 94 random steps of this kind, a second search with two to four times the tries found a path more than 0.1 eV lower, or one with no barrier, in 6, where barriers averaged 1.0 eV. Six slower ones hadn't ended, and neither search can find a mechanism that wasn't among its routes.", "On our structures, mostly of non-metals, VASP's single points repeated 133 of r²SCAN+rVV10's barriers to 0.008 eV on average (1% of their mean size), and 159 reaction energies to 0.012 eV (1%). A finer k-mesh moved such values by under 0.01 eV on average (under 1%), and by 0.17 eV at most.", "Energies are electronic ones, extrapolated to no smearing, with no zero-point, thermal or entropy terms and no spin–orbit coupling. They hold for this slab and coverage, and the slab's size wasn't varied for this case."], "reacting_bonds": {"site_and_mechanism": "PH₂ goes to a surface Si atom and H to the other", "bonds_to_form": ["P145–Si12", "H146–Si11"], "bonds_to_break": ["P145–H146"]}, "outcome": "One saddle was found on the path.", "values": [{"quantity": "barrier", "definition": "The energy of the saddle less that of the path's start.", "eV": {"r²SCAN+rVV10": 0.65, "HSE06-D3(BJ)": 0.72, "rev-vdW-DF2": 0.64, "RPBE": 0.63}, "agreement": "The slab's 3 methods with dispersion span 0.08 eV, or 12% of r²SCAN+rVV10's value.", "zero_point_term_to_add_eV": {"r²SCAN+rVV10": -0.1}}, {"quantity": "saddle's energy from the gas", "definition": "The energy of the saddle less that of the reactants apart. It's negative where the saddle lies below the gas's level.", "eV": {"r²SCAN+rVV10": -0.62, "HSE06-D3(BJ)": -0.65, "rev-vdW-DF2": -0.42, "RPBE": -0.05}, "agreement": "The slab's 3 methods with dispersion agree on the sign, and span 0.23 eV, or 37% of r²SCAN+rVV10's value. RPBE, without dispersion, has the same sign as r²SCAN+rVV10.", "zero_point_term_to_add_eV": {"r²SCAN+rVV10": 0.0}}, {"quantity": "reverse barrier", "definition": "The energy of the saddle less that of the path's end.", "eV": {"r²SCAN+rVV10": 1.79, "HSE06-D3(BJ)": 1.77, "rev-vdW-DF2": 1.66, "RPBE": 1.68}, "agreement": "The slab's 3 methods with dispersion span 0.13 eV, or 7% of r²SCAN+rVV10's value.", "zero_point_term_to_add_eV": {"r²SCAN+rVV10": -0.06}}, {"quantity": "adsorption energy", "definition": "The energy of the path's start less that of the reactants apart. It's negative where the gas binds. In that state Si12–P145 formed already, though none of the step's bonds has parted. Only places near the reacting sites were searched.", "eV": {"r²SCAN+rVV10": -1.27, "HSE06-D3(BJ)": -1.37, "rev-vdW-DF2": -1.07, "RPBE": -0.67}, "agreement": "The slab's 3 methods with dispersion agree on the sign, and span 0.30 eV, or 24% of r²SCAN+rVV10's value. RPBE, without dispersion, has the same sign as r²SCAN+rVV10.", "zero_point_term_to_add_eV": {"r²SCAN+rVV10": 0.1}}, {"quantity": "reaction energy", "definition": "The energy of the path's end less that of the reactants apart. It's negative where the step releases energy. The product is the minimum in which this path ends, and may not be the lowest.", "eV": {"r²SCAN+rVV10": -2.41, "HSE06-D3(BJ)": -2.42, "rev-vdW-DF2": -2.08, "RPBE": -1.72}, "agreement": "The slab's 3 methods with dispersion agree on the sign, and span 0.34 eV, or 14% of r²SCAN+rVV10's value. RPBE, without dispersion, has the same sign as r²SCAN+rVV10.", "zero_point_term_to_add_eV": {"r²SCAN+rVV10": 0.06}}], "rate_constants": {"about": "log₁₀ of rates in s⁻¹ over one saddle at one site, by harmonic transition-state theory. Each takes its method's energies, and r²SCAN+rVV10's quantum vibrations of the atoms that the zero-point terms cover, with those under 50 cm⁻¹ raised to that. The spread is that of the methods with dispersion. It isn't the whole error, since tunnelling, other paths, anharmonic motion and the other atoms' entropy are left out. None is given where a barrier is too low for the theory, or from a molecule that the method binds by under 3kT. They haven't been checked against measurements, and aren't rates of growth or etching.", "tables": [{"of": "From the gas over the saddle. It's for a free site and an ideal gas at 1 Torr, and holds while adsorbed molecules mostly desorb again. None is given where they would mostly fill the site.", "rates": [{"celsius": 500, "log10_per_second": {"r²SCAN+rVV10": null, "HSE06-D3(BJ)": null, "rev-vdW-DF2": 4.7, "RPBE": 2.2}}]}, {"of": "From the path's start over the saddle. The molecule can desorb instead, so this doesn't rank gases by how readily they react.", "rates": [{"celsius": 300, "log10_per_second": {"r²SCAN+rVV10": 7.4, "HSE06-D3(BJ)": 6.8, "rev-vdW-DF2": 7.5, "RPBE": 7.6}, "spread_in_decades": 0.7}, {"celsius": 400, "log10_per_second": {"r²SCAN+rVV10": 8.2, "HSE06-D3(BJ)": 7.7, "rev-vdW-DF2": 8.2, "RPBE": 8.3}, "spread_in_decades": 0.5}, {"celsius": 500, "log10_per_second": {"r²SCAN+rVV10": 8.7, "HSE06-D3(BJ)": 8.3, "rev-vdW-DF2": 8.8, "RPBE": 8.9}, "spread_in_decades": 0.5}]}, {"of": "Backwards from the path's end over the saddle.", "rates": [{"celsius": 300, "log10_per_second": {"r²SCAN+rVV10": -2.5, "HSE06-D3(BJ)": -2.3, "rev-vdW-DF2": -1.3, "RPBE": -1.5}, "spread_in_decades": 1.2}, {"celsius": 400, "log10_per_second": {"r²SCAN+rVV10": -0.2, "HSE06-D3(BJ)": 0.0, "rev-vdW-DF2": 0.8, "RPBE": 0.6}, "spread_in_decades": 1.0}, {"celsius": 500, "log10_per_second": {"r²SCAN+rVV10": 1.5, "HSE06-D3(BJ)": 1.6, "rev-vdW-DF2": 2.4, "RPBE": 2.2}, "spread_in_decades": 0.9}]}]}, "notes": ["HSE06-D3(BJ)'s values are less sure, since the program warned of the saddle (dispersion reference change)."], "states": {"about": "All of these are r²SCAN+rVV10's, unless a key names another method. An atom's number is its place in the cell, and a bonded neighbour is any atom within about 1.3 times the sum of the covalent radii, which at a saddle can be a mere contact. Energies count from the surface before the step, with any arriving gas far away. An imaginary wavenumber is from DFT's curvature along a direction that the optimiser's model gave, so its size is a lower limit. Stiff vibrations are the harmonic ones above 1300 cm⁻¹, of the atoms around the reacting bonds alone. Bader's charges are left out where their basins were doubtful, and on a slab with covalent bonds between like atoms, where their signs can mislead. Löwdin's are on another scale, and are too positive by the electrons that their orbitals miss, as their mean shows. A slab's gap and edges are those of the whole thin slab at its k-points, surface states and underside included, so they aren't the material's own. Those points omit Γ, so they can overstate even the slab's gap, and serve only to compare states. Where a molecule has no bound empty level, its LUMO is a state of its box. The dipole is the whole cell's, and is positive where its positive end is on top.", "in_order": [{"state": "the surface before the step", "is": "a minimum", "bonded_neighbours_Å": {"Si11": "Si12 2.34, Ge27 2.45, Ge23 2.45", "Si12": "Si11 2.34, Ge24 2.40, Ge28 2.40"}, "loewdin_charges_e": {"Si11": -0.07, "Si12": 0.25, "mean of all atoms": 0.03}, "gap_eV": {"r²SCAN+rVV10": 0.48, "HSE06-D3(BJ)": 0.82}, "band_edges_from_the_vacuum_eV": {"r²SCAN+rVV10": {"highest_filled": -5.23, "lowest_empty": -4.75}, "HSE06-D3(BJ)": {"highest_filled": -5.36, "lowest_empty": -4.54}}, "dipole_e_Å": -0.45}, {"state": "the arriving gas", "is": "a molecule of PH₃", "lengths_Å": {"P145–H146": 1.42}, "stiff_vibrations_per_cm": [2395, 2403, 2405], "bonded_neighbours_Å": {"P145": "H146 1.42, H147 1.42, H148 1.42", "H146": "P145 1.42"}, "loewdin_charges_e": {"P145": 0.06, "H146": 0.04, "mean of all atoms": 0.05}, "homo_lumo_gap_eV": {"r²SCAN+rVV10": 6.77, "HSE06-D3(BJ)": 6.92}}, {"state": "the path's start", "is": "a minimum", "energy_eV": -1.27, "lengths_Å": {"P145–Si12": 2.29, "H146–Si11": 3.96, "P145–H146": 1.41}, "stiff_vibrations_per_cm": [2417, 2453, 2465], "bonded_neighbours_Å": {"Si11": "Si12 2.44, Ge23 2.48, Ge27 2.48", "Si12": "P145 2.29, Ge28 2.44, Ge24 2.44, Si11 2.44", "P145": "H147 1.41, H146 1.41, H148 1.41, Si12 2.29", "H146": "P145 1.41"}, "loewdin_charges_e": {"Si11": -0.14, "Si12": 0.13, "P145": 0.47, "H146": 0.08, "mean of all atoms": 0.03}, "gap_eV": {"r²SCAN+rVV10": 0.5, "HSE06-D3(BJ)": 0.84}, "dipole_e_Å": 0.1}, {"state": "the saddle", "is": "a saddle", "energy_eV": -0.62, "lengths_Å": {"P145–Si12": 2.28, "H146–Si11": 2.05, "P145–H146": 1.57}, "angles_deg": {"H146–P145–Si12": 88, "P145–H146–Si11": 115}, "imaginary_wavenumber_per_cm": 888, "stiff_vibrations_per_cm": [1499, 2309, 2448], "bonded_neighbours_Å": {"Si11": "Si12 2.43, Ge27 2.44, Ge23 2.45", "Si12": "P145 2.28, Ge28 2.42, Ge24 2.42, Si11 2.43", "P145": "H147 1.41, H148 1.43, H146 1.57, Si12 2.28", "H146": "P145 1.57"}, "loewdin_charges_e": {"Si11": -0.07, "Si12": 0.12, "P145": 0.3, "H146": 0.06, "mean of all atoms": 0.03}, "gap_eV": {"r²SCAN+rVV10": 0.5, "HSE06-D3(BJ)": 0.84}, "dipole_e_Å": -0.02}, {"state": "the path's end", "is": "a minimum", "energy_eV": -2.41, "lengths_Å": {"P145–Si12": 2.27, "H146–Si11": 1.49, "P145–H146": 3.71}, "stiff_vibrations_per_cm": [2163, 2353, 2364], "bonded_neighbours_Å": {"Si11": "H146 1.49, Si12 2.41, Ge27 2.42, Ge23 2.42", "Si12": "P145 2.27, Si11 2.41, Ge28 2.43, Ge24 2.43", "P145": "H147 1.42, H148 1.42, Si12 2.27", "H146": "Si11 1.49"}, "loewdin_charges_e": {"Si11": 0.22, "Si12": 0.18, "P145": 0.0, "H146": -0.04, "mean of all atoms": 0.03}, "gap_eV": {"r²SCAN+rVV10": 0.51, "HSE06-D3(BJ)": 0.85}, "dipole_e_Å": -0.38}]}, "structures": {"about": "Positions in Å of the reacting groups and the atoms that hold them, with the vacuum along +z. The slab is periodic in its plane, so two bonded atoms may be printed a cell apart. The minima and saddles are r²SCAN+rVV10's.", "the path's start": "Si11 8.72 8.00 15.68; Si12 11.07 8.00 15.06; Ge23 8.15 6.13 14.16; Ge24 11.86 5.91 14.08; Ge27 8.15 9.87 14.15; Ge28 11.86 10.09 14.08; P145 12.07 8.01 17.11; H146 11.77 6.93 17.96; H147 11.78 9.12 17.93; H148 13.48 8.00 17.11", "the saddle": "Si11 8.80 8.01 15.48; Si12 11.19 7.99 15.10; Ge23 8.14 6.08 14.12; Ge24 11.87 5.90 14.10; Ge27 8.12 9.92 14.13; Ge28 11.87 10.09 14.12; P145 11.19 7.84 17.38; H146 9.65 7.58 17.30; H147 11.16 9.16 17.89; H148 12.29 7.29 18.10", "the path's end": "Si11 8.87 8.00 15.30; Si12 11.28 8.00 15.30; Ge23 8.13 6.04 14.09; Ge24 11.86 5.96 14.11; Ge27 8.14 9.96 14.09; Ge28 11.86 10.04 14.11; P145 11.96 7.85 17.46; H146 8.33 8.00 16.69; H147 11.83 9.25 17.70; H148 13.34 7.96 17.12"}, "run_times": ["relaxations with the learned potential PET-MAD and D3(BJ) (144 atoms): 96 s on 8 vCPUs (AMD EPYC).", "r²SCAN+rVV10 relaxation in our DFT code, with the learned potential PET-MAD choosing the steps, 4 runs (144 to 148 atoms): 153 to 279 s each on 16 vCPUs (AMD EPYC).", "r²SCAN+rVV10 single point in our DFT code, with a search for lower electronic states, 7 runs (144 to 148 atoms): 319 to 777 s each on 16 vCPUs (AMD EPYC, Intel Xeon).", "search for the step's paths with the learned potential PET-MAD and D3(BJ), 2 runs (148 to 162 atoms): 2,922 to 4,489 s each on 16 vCPUs (AMD EPYC, Intel Xeon).", "r²SCAN+rVV10 relaxation of a molecule in our DFT code, with the learned potential PET-MAD choosing the steps, 2 runs (4 atoms): 12 to 22 s each on 8 vCPUs (AMD EPYC).", "r²SCAN+rVV10 single point of a molecule in our DFT code, with a search for lower electronic states (4 atoms): 16 s on 8 vCPUs (AMD EPYC).", "r²SCAN+rVV10 search for saddles and their ends in our DFT code, with the learned potential PET-MAD choosing the steps (148 atoms): 3,924 s on 16 vCPUs (AMD EPYC).", "rev-vdW-DF2 single point of a molecule in our DFT code, with a search for lower electronic states (4 atoms): 9 s on 8 vCPUs (AMD EPYC).", "RPBE single point of a molecule in our DFT code, with a search for lower electronic states (4 atoms): 6 s on 8 vCPUs (AMD EPYC).", "HSE06-D3(BJ) single point of a molecule in our DFT code, with a search for lower electronic states (4 atoms): 10 s on 8 vCPUs (AMD EPYC).", "rev-vdW-DF2 single point in our DFT code, with a search for lower electronic states (144 atoms): 241 s on 16 vCPUs (AMD EPYC).", "RPBE single point in our DFT code, with a search for lower electronic states (144 atoms): 231 s on 16 vCPUs (AMD EPYC).", "HSE06-D3(BJ) single point in our DFT code, with a search for lower electronic states (144 atoms): 31 s on one H200.", "rev-vdW-DF2 single points on 3 structures in our DFT code, with a search for lower electronic states (148 atoms): 569 s on 16 vCPUs (Intel Xeon).", "RPBE single points on 3 structures in our DFT code, with a search for lower electronic states (148 atoms): 509 s on 16 vCPUs (AMD EPYC).", "HSE06-D3(BJ) single points on 3 structures in our DFT code, with a search for lower electronic states (148 atoms): 97 s on one H200.", "r²SCAN+rVV10 force constants by finite differences in our DFT code, 4 runs (144 to 148 atoms): 947 to 1,188 s each on 16 vCPUs (AMD EPYC).", "r²SCAN+rVV10 force constants by finite differences in our DFT code (4 atoms): 36 s on 8 vCPUs (AMD EPYC)."]}